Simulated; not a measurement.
{"formula": "Na2ScZrS4", "space_group": "P2/m", "property": "relaxed structure and formation energy", "method": {"name": "r²SCAN", "program": "dft", "known_error": "On compounds other than oxides and halides in our tests, it missed measured formation enthalpies by 0.06 eV per atom and volumes by 1.6% on average. Its competing phases and elements may have used any of our builds. Put on one zero, their energies agreed within 0.13 meV per atom in nine of ten, but about one magnetic run in fifty ended in another state."}, "notes": ["A learned potential took the relaxation's first steps, and DFT finished it. No distortion of lower symmetry was looked for, except any that an order of spins or orbitals brings, so the crystal may be unstable against one.", "The hull is built from a list of measured and predicted phases of these elements, in the same method. Most of those were relaxed by a learned potential and then loosely by DFT, which in a few left the potential's cell as it was.", "In our tests the cohesive energies of 22 transition metals missed by 0.4 eV per atom on average, and a compound carries its elements' errors in proportion.", "The states at the Fermi level are averaged over about 0.1 eV.", "A label such as Na1 counts that element's sites, in the structure's order.", "The formation energy is relative to bcc Na, hcp Sc (ferromagnetic in r²SCAN, unlike the real metal; the moments lower that metal by about 40 meV per Sc atom), ω-Zr (lower in r²SCAN than its usual form) and orthorhombic S₈.", "Our list of phases has no other structure of this formula, so none was compared."], "values": {"formation_energy_eV_per_atom": -1.871, "energy_above_hull_meV_per_atom": 14, "cohesive_energy_eV_per_atom": 4.83, "band_gap_eV": 0.0, "states_at_fermi_level_per_eV_per_atom": 0.33, "unenhanced_sommerfeld_coefficient_mJ_per_K2_per_mol_of_atoms": 0.77, "density_g_per_cm3": 3.23, "volume_Å3_per_atom": 19.93, "magnetic_order": "none", "dimensions_of_bonding": 3, "is_polar": false, "nearest_neighbours_Å": {"Sc–S": 2.6, "Zr–S": 2.6, "Na–S": 2.82}, "neighbours": {"Na1": "6 S (4 at 2.82 and 2 at 2.84 Å) [NaS₆ octahedron, angles 82 to 98°]", "Na2": "6 S (2 at 2.83 and 4 at 2.84 Å) [NaS₆ octahedron, angles 82 to 98°]", "Sc": "6 S (4 at 2.60 and 2 at 2.61 Å) [ScS₆ octahedron]", "Zr": "6 S (2 at 2.60 and 4 at 2.62 Å) [ZrS₆ octahedron]", "S1": "1 Zr at 2.60 Å, 2 Sc at 2.60 Å and 3 Na at 2.84 Å", "S2": "1 Sc at 2.61 Å, 2 Zr at 2.62 Å and 3 Na (2 at 2.82 and 1 at 2.83 Å)"}, "shortest_distances_of_other_pairs_Å": {"Na–Na": 3.71, "Sc–Sc": 3.71, "Zr–Zr": 3.71, "Sc–Zr": 3.73, "Na–Sc": 3.95, "Na–Zr": 3.95}, "lowest_mixture_of_other_formulas": [{"formula": "NaScS2", "space_group": "R-3m", "share_of_atoms": 0.5, "formation_energy_eV_per_atom": -2.018, "structure_is_from": "the Materials Project"}, {"formula": "Na2ZrS3", "space_group": "C2/m", "share_of_atoms": 0.375, "formation_energy_eV_per_atom": -1.718, "structure_is_from": "the Materials Project"}, {"formula": "ZrS", "space_group": "P-6m2", "share_of_atoms": 0.125, "formation_energy_eV_per_atom": -1.859, "structure_is_by_analogy": true}], "energy_above_that_mixture_meV_per_atom": 14}, "structure": {"cell": {"a": 6.469, "b": 3.706, "c": 6.986, "beta": 107.76}, "sites": [["Na", "1a", 0, 0, 0], ["Na", "1e", 0.5, 0.5, 0], ["Sc", "1f", 0, 0.5, 0.5], ["Zr", "1g", 0.5, 0, 0.5], ["S", "2m", 0.2407, 0, 0.7208], ["S", "2n", 0.2576, 0.5, 0.2761]], "relaxed_in": "r²SCAN", "before_relaxation": {"source": "a calculated one from the Alexandria database", "space_group": "P2/m", "cell": {"a": 6.478, "b": 3.717, "c": 7.062, "beta": 107.67}, "sites": [["Na", "1a", 0, 0, 0], ["Na", "1e", 0.5, 0.5, 0], ["Sc", "1f", 0, 0.5, 0.5], ["Zr", "1g", 0.5, 0, 0.5], ["S", "2m", 0.2396, 0, 0.7199], ["S", "2n", 0.2582, 0.5, 0.2773]]}}, "notes_on_the_results": {"notes": ["Through its 6 S, Na1 shares edges with 6 Na, 4 Sc and 2 Zr, and corners with 6 Zr. Through its 6 S, Na2 shares edges with 6 Na, 2 Sc and 4 Zr, and corners with 6 Sc. Through its 6 S, Sc shares edges with 6 Na, 2 Sc and 4 Zr, and corners with 6 Na. Through its 6 S, Zr shares edges with 6 Na, 4 Sc and 2 Zr, and corners with 6 Na.", "No lower state came from starting with parallel or opposed spins."]}, "run_times": {"relaxation_and_ground_state": ["The learned potential PET-MAD, first guess at the structure, which DFT may not use (8 atoms): 14 s on 4 vCPUs (AMD EPYC).", "r²SCAN single point, 7 runs (8 atoms): from 10 s (54 k-points, spin-polarised) to 43 s (200 k-points, spin-polarised, light settings) on 4 vCPUs (Intel Xeon), summing to 2.7 min.", "r²SCAN single point, 5 runs: from 7 s (8 atoms, 560 k-points) to 23 s (16 atoms, 105 k-points, spin-polarised, light settings) on 16 vCPUs (Intel Xeon), summing to 72 s.", "r²SCAN relaxation (8 atoms, 240 k-points, 4 steps): 7 s on 16 vCPUs (Intel Xeon).", "r²SCAN single point with band energies (8 atoms, 280 k-points, bands at 384 k-points): 9 s on 16 vCPUs (Intel Xeon).", "Together these used 35 vCPU-minutes."]}}